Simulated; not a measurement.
{"formula": "Na4TlIn3O8", "space_group": "R-3m", "property": "refractive index and optical absorption", "method": {"name": "r²SCAN by independent particles, moved to HSE06's gap, without excitons, local fields, phonons or spin–orbit coupling", "program": "dft", "known_error": "In our tests on 54 crystals with direct gaps over 1.2 eV, it missed the refractive index measured below the gap by 3% on average, while Abbe numbers were about a quarter too high, and absorption near the edge was often only half the measured."}, "notes": ["If p, d or f levels of Tl form a band edge, spin–orbit coupling mixes them, which can brighten a weak or forbidden transition, though not one that parity forbids.", "The onsets share the error of HSE06's gap. In our tests on 31 oxides and halides of Zn, Cd, Ga, In, Ge, Sn or Sb, HSE06's gap was nearly always narrower than the measured one, by 0.55 eV on average.", "The remaining notes are on the crystal's structure and ground state.", "The gap of an oxide of Zn, Cd, In or tetravalent Sn in r²SCAN is often half the real one."], "values": {"refractive_index_at_long_wavelengths": 1.93, "electronic_permittivity": 3.72, "refractive_index_at_589_nm": 1.99, "refractive_index_at_589_nm_by_polarisation": {"across c": 2.02, "along c": 1.92}, "birefringence_at_long_wavelengths": 0.09, "birefringence_at_589_nm": 0.099, "abbe_number": 20, "onset_of_direct_absorption_at_1_per_μm_eV": 3.48, "onset_above_band_gap_eV": 0.65, "onset_of_direct_absorption_at_10_per_μm_eV": 3.98, "direct_absorption_at_589_nm_per_μm": 0, "efficiency_of_an_ideal_solar_cell_0.5_μm_thick_by_direct_absorption_percent": 1.7}, "structure": {"cell": {"a": 6.545, "c": 16.347}, "sites": [["Na", "3a", 0, 0, 0], ["Na", "9e", 0.5, 0, 0], ["Tl", "3b", 0, 0, 0.5], ["In", "9d", 0.5, 0, 0.5], ["O", "6c", 0, 0, 0.238], ["O", "18h", 0.1614, 0.8386, 0.094]], "relaxed_in": "r²SCAN", "starting_structure": "a calculated one from the Alexandria database"}, "ground_state": {"method": "r²SCAN", "program": "dft", "energy_above_hull_meV_per_atom": 5, "magnetic_order": "none"}, "notes_on_the_results": {"notes": ["Every transition is moved up by 0.87 eV, which makes the least direct gap 2.83 eV, as in HSE06. That is also its band gap. The calculated cell is nearly 4 copies of a smaller one, whose bands it folds together, so the least direct gap here may be an indirect gap of that smaller cell.", "The transition across r²SCAN's least direct gap, at Γ in this cell's folded zone, is forbidden or nearly so: its Kane energy 2|p|²/m is under 0.01 eV. The first transition at that point whose mean Kane energy is 1 eV or more lies 0.65 eV higher.", "Direct absorption that is under 1 per μm, but can still matter in a thick piece, begins at the least direct gap of 2.83 eV.", "The polarisations' onsets lie close together: their spread, from where one reaches 1 per μm to where all do, is 0.03 eV.", "Up to 10 eV, the mean ε₂, smoothed by 0.1 eV, has peaks of 2.4 at 5.2 eV, 2.2 at 6.2 eV, 3.7 at 7.5 eV and 4.3 at 9.5 eV.", "Sunlight (AM1.5G) offers 2.9 mA/cm² above the band gap of 2.83 eV, of which a film 500 nm thick on a mirror, with no reflection at its front, absorbs 0.8. With only the radiative loss of a perfect absorber with that gap, a film's efficiency would be 1.7%."]}, "run_times": {"this_property": ["HSE06 single point (16 atoms, 4×4×4 k-mesh): 14 s on 16 vCPUs (Intel Xeon).", "r²SCAN single point with independent-particle optics (16 atoms, 108 k-points, 114 bands, k·p interpolation between the k-points): 52 s on 4 vCPUs (Intel Xeon).", "r²SCAN single point with independent-particle optics (16 atoms, 108 k-points, 1 k-point for the optics, 23 empty bands): 20 s on 4 vCPUs (Intel Xeon).", "Together these used 8.5 vCPU-minutes."]}}